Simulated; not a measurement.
{"formula": "SmOs2Si2", "space_group": "I4/mmm", "property": "electric field gradients and quadrupole couplings", "method": {"name": "r²SCAN", "program": "our DFT code", "known_error": "These runs use's own PAW data, which differ from the ground state's."}, "notes": ["The gradients are for atoms at rest. Vzz is the tensor's principal value of largest size. A coupling is the size of eQVzz/h, for the isotope's tabulated quadrupole moment Q (Stone, IAEA, INDC(NDS)-0833, 2021).", "Spin–orbit coupling is left out, which can move the gradients at and beside Os. In our tests it moved some heavy elements' by next to nothing, and Bi's in Bi₂Se₃ by over half.", "We haven't compared a gradient at Os with measurement, so the known error doesn't cover it.", "In our tests on five metals of lanthanides with 4f in the core, each relaxed in both codes, our DFT code's and VASP's gradients at atoms other than the lanthanide and Pt differed by up to a quarter, and small ones and their asymmetries by more.", "Any hyperfine field from the 4f moments of Sm is left out.", "The remaining notes are on the crystal's structure and ground state.", "Sm is calculated as trivalent, with its 4f electrons held in the core, so their moment and levels are left out. Its PAW file is pslibrary's, regenerated with an added f projector that was set by agreement with VASP.", "The ground state's values with spin–orbit coupling are our DFT code's without it, plus the changes that VASP finds in r²SCAN, since our DFT code can't add it with our PAW files that hold 4f electrons in the core."], "caution": "Some of these results are doubtful; see the notes after them.", "structure": {"cell": {"a": 4.184, "c": 9.742}, "sites": [["Sm", "2a", 0, 0, 0], ["Os", "4d", 0, 0.5, 0.25], ["Si", "4e", 0, 0, 0.3681]], "relaxed_in": "r²SCAN", "starting_structure": "a calculated one from the Materials Project"}, "values": {"sites": {"Sm": {"Vzz_1e21_V_per_m2": null}, "Os": {"Vzz_1e21_V_per_m2": 18.2, "asymmetry": 0.0, "Vzz_axis": "along c", "isotope": "189Os", "quadrupole_coupling_size_MHz": 379, "highest_NQR_line_MHz": 189}, "Si": {"Vzz_1e21_V_per_m2": 2.35, "asymmetry": 0.0}}}, "ground_state": {"method": "r²SCAN", "program": "our DFT code", "energy_above_hull_meV_per_atom": 0, "magnetic_order_without_4f_moments": "none"}, "notes_on_the_results": {"notes": ["In 10²¹ V/m², Vzz comes out as −19.1 (asymmetry 0.00) at Sm. That isn't given as a value, since the 4f electrons are frozen as a round shell, which leaves out their own gradient.", "By Löwdin's projections in our DFT code, Os's d orbitals hold 7.26 electrons, and dxy + dx²−y² − (dxz + dyz)/2 − dz² is −0.18, with z along the axis of Vzz. These counts move charge from anions to cations, so they compare only between sites with like neighbours, and to about 0.03 electron. A positive imbalance makes Vzz more positive, but uneven p orbitals, which aren't counted, often outweigh it.", "At Si, a coarser mesh of k-points may change the gradient by up to a quarter, or by 0.04 × 10²¹ V/m² where it is small."]}, "run_times": {"this_property": ["Our DFT code, r²SCAN single point with electric field gradients (5 atoms, 4,800 k-points): 1.9 min on 4 vCPUs (Intel Xeon).", "Our DFT code, r²SCAN single point with electric field gradients on a coarser k-mesh as a check (5 atoms, 2,025 k-points): 31 s on 4 vCPUs (Intel Xeon).", "Our DFT code, r²SCAN single point (5 atoms, 1,125 k-points): 8 s on 4 vCPUs (AMD EPYC).", "Together these used 10 vCPU-minutes."]}}